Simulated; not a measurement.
{"formula": "Ba2LaCr2TaO8", "space_group": "P4/mmm", "property": "magnetic ground state among collinear orders", "method": {"name": "r²SCAN+U (U = 1 eV on Cr)", "program": "dft", "known_error": "On oxides and halides with a U in our tests, it told rightly whether a magnet has a net moment or is an antiferromagnet in 158 of 184, missed measured ordered moments by 0.3 μB on average, and gave an order to 10 of 11 that really have none. Its competing phases and elements may have used any of our builds. Put on one zero, their energies agreed within 0.13 meV per atom in nine of ten, but about one magnetic run in fifty ended in another state."}, "notes": ["The moments are spins alone, and a site's is that within a sphere whose radius is about 0.4 of its atom's shortest bond.", "The values with spin–orbit coupling rest on a further run, with no atom moved and the spins started along c. All the others leave it out.", "In our tests on oxides, the gap in r²SCAN with a U missed measured ones by 0.5 eV on average, and was about as often too wide as too narrow."], "caution": "Some of these results are doubtful; see the notes after them.", "structure": {"cell": {"a": 4.01, "c": 11.909}, "sites": [["Ba", "2g", 0, 0, 0.3072], ["La", "1a", 0, 0, 0], ["Cr", "2h", 0.5, 0.5, 0.1409], ["Ta", "1d", 0.5, 0.5, 0.5], ["O", "2e", 0, 0.5, 0.5], ["O", "2h", 0.5, 0.5, 0.3355], ["O", "4i", 0, 0.5, 0.135]], "relaxed_in": "r²SCAN+U (U = 1 eV on Cr)", "starting_structure": "a calculated one from the Open Quantum Materials Database"}, "values": {"magnetic_order": "antiferromagnetic", "kind_of_order_is_decided_in_this_method": true, "net_moment_μB_per_formula_unit": 0.0, "site_moments_μB": {"Cr": [2.81, -2.81]}, "with_spin_orbit": {"sizes_of_spin_moments_μB": {"Cr": 2.81}}, "without_it_on_the_same_k_points": {"sizes_of_spin_moments_μB": {"Cr": 2.81}}, "list_of_orders": [{"order": "spins opposed in all of the Cr–Cr pairs at 3.58 Å, all at 4.03 Å and none at 8.41 Å", "energy_meV_per_magnetic_atom": -244}, {"order": "the ground state's order (spins opposed in all of the Cr–Cr pairs at 3.58 Å, all at 4.03 Å and all at 8.41 Å)", "energy_meV_per_magnetic_atom": -241}, {"order": "spins opposed in all of the Cr–Cr pairs at 3.58 Å, half at 4.03 Å and none at 8.41 Å", "energy_meV_per_magnetic_atom": -198}, {"order": "spins opposed in all of the Cr–Cr pairs at 3.58 Å, half at 4.03 Å and all at 8.41 Å", "energy_meV_per_magnetic_atom": -198}, {"order": "parallel spins", "energy_meV_per_magnetic_atom": 0}]}, "ground_state": {"method": "r²SCAN+U", "program": "dft", "energy_above_hull_meV_per_atom": 34}, "notes_on_the_results": {"notes": ["By their coarse meshes of k-points, the list's energies can be several meV off.", "The lowest calculated mixture of competing phases rests on the fitted energy of Cr, with which that metal's compounds are usually off by 0.1 eV for each of its atoms, and seldom by over 0.3. Alloys and other metal-rich compounds of Cr are left out in r²SCAN+U, and one of them might lower the mixture.", "Spins are opposed in all of the Cr–Cr pairs at 3.35 Å and in all at 4.01 Å. The spins form (112) layers 1.1 to 1.4 Å apart, two up and two down. The pairs that O bridges at over 140° are Cr–O–Cr at 4.01 Å (176°), all opposed.", "This is the lowest state found from 13 collinear starts. The list's distances and energies, per Cr, are from rougher runs with fewer k-points, on the structure relaxed from parallel spins. With the two compared states relaxed and with the full k-points, this state lies 309 meV per Cr below parallel spins. The order that is lowest in the list ends 0.1 meV per Cr above this one. The list leaves out further states, from −151 up.", "The electrons with a U may settle in several states, and this is the lowest that a search found in this cell."]}}